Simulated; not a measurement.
{"material": "amorphous As₂₇Se₇₃", "family": "infrared chalcogenide glasses", "design": {"base": "Se", "second": "As", "second_percent": 27, "third": null, "third_percent": 0, "fourth": null, "fourth_percent": 0}, "nominal_atomic_percent": {"As": 27.0, "Se": 73.0}, "method": "One cell of this glass, which learned potentials quenched from the melt and DFT then relaxed. One cell's values scatter about the glass's. The melts were cooled under a load, which was chosen to bring six trial glasses near their measured densities. So fast a quench leaves more disorder than a real glass has, and the composition may really crystallise or unmix. VASP then calculated the cells in r²SCAN+rVV10 at one k-point, without spin. A cell counts as relaxed if no force is over 0.15 eV/Å. A learned potential proposes how the ions follow a strain or a field, and directions in which it slides are pinned. That can leave one cell's modulus a fifth too high. The moduli are Voigt's averages, an upper bound. Neighbours are counted within 0.4 Å of the sum of their covalent radii but not across four-membered rings, and their means are over the atoms. The mean bond length averages each kind of bond's median. The formation energy is from the elements' crystals and molecules, whose runs had their own cutoff and k-meshes, with no correction. The electrons' responses are plain r²SCAN's. The spectrum is of independent electrons on a finer mesh, with the empty bands raised by HSE06's shift. Tauc's line is fitted where α is 100,000 to 400,000 per cm. The index is at 1550 nm, from that spectrum alone. The index leaves out the defects' absorption, below the Tauc gap or under 0.25 eV in r²SCAN. A nearly gapless cell's index can be a fifth from the others'.", "check_against_measurements": {"summary": "Against measurements on chalcogenide films and glasses, this method's mean error, and its root-mean-square error in a change, were: density 3% low and 4% (32 cases, and 1 with no value); Young's modulus 14% low and 20% (32 cases); index 7% high and 11% (18 cases); dielectric constant κ 4% high and 24% (8 cases, and 2 with no value); Tauc gap 22% low and 29% (27 cases). Over amorphous materials of all sorts, they were 1% high and 2% for 50 bond lengths, and 1% high and 13% for 53 coordination numbers. Between like materials the Tauc gap did no better than predicting no change. There were too few cases to judge dielectric constant κ. No formation energy or thermal conductivity was compared.", "properties": {"density": {"bar": "met", "least_change_taken_as_resolved": "10%"}, "Young's modulus": {"bar": "missed, with an error in a change of 20%, against a bar of 13% and 44% for predicting no change", "least_change_taken_as_resolved": "22%"}, "refractive index": {"bar": "missed, with an error in a change of 11%, against a bar of 3.5% and 22% for predicting no change", "least_change_taken_as_resolved": "13%"}, "mean bond length": {"bar": "missed, with an error in a change of 2.7% among films, against a bar of 2% and 22% for predicting no change", "least_change_taken_as_resolved": "4%"}, "mean coordination number": {"bar": "missed, with an error in a change of 13% (15% among films), against a bar of 10% and 69% for predicting no change", "least_change_taken_as_resolved": "17%"}}, "failed": {"Tauc gap, between like materials": "an error in a change of 29%, against a bar of 9% and 24% for predicting no change"}}, "atoms_in_the_cell": {"As": 28, "Se": 75}, "density_g_per_cm3": 4.318, "youngs_modulus_gpa": 11.751, "mean_coordination": 2.272, "mean_bond_length_angstrom": 2.406, "formation_energy_ev_per_atom": 0.005, "bulk_modulus_gpa": 10.367, "shear_modulus_gpa": 4.481, "failures": [], "structure_from_the_learned_potential": {"cubic_cell_side_angstrom": 14.405, "positions_angstrom": {"As": [[5.026, 12.776, 10.107], [3.701, 13.811, 0.764], [2.442, 1.75, 12.46], [8.076, 5.438, 12.603], [9.236, 9.431, 0.188], [6.55, 1.614, 9.139], [2.359, 9.541, 13.818], [11.879, 9.277, 6.073], [5.315, 4.501, 2.57], [7.56, 12.867, 0.841], [12.689, 3.296, 8.179], [0.217, 2.787, 3.445], [8.189, 10.116, 10.83], [9.948, 7.681, 3.531], [9.56, 12.214, 11.484], [0.925, 9.127, 3.047], [13.356, 3.78, 11.41], [8.538, 14.224, 3.568], [11.588, 0.152, 9.595], [14.226, 13.331, 5.542], [13.409, 6.818, 14.218], [11.098, 2.107, 3.61], [0.693, 9.548, 7.261], [4.178, 7.875, 1.868], [5.727, 13.856, 6.143], [0.774, 12.296, 0.816], [13.721, 14.083, 12.383], [10.567, 12.549, 6.428]], "Se": [[1.906, 7.626, 6.417], [8.489, 9.578, 3.925], [3.671, 10.802, 6.893], [9.826, 8.515, 10.172], [10.597, 2.11, 8.65], [7.3, 5.723, 3.173], [3.277, 9.695, 3.116], [9.445, 3.001, 2.063], [10.653, 7.215, 5.784], [11.007, 11.998, 4.065], [8.044, 0.48, 13.976], [10.021, 1.426, 0.376], [0.224, 10.592, 4.664], [0.195, 1.699, 13.383], [11.734, 11.336, 11.046], [0.799, 3.998, 1.471], [12.934, 4.053, 0.904], [6.42, 12.62, 8.137], [5.927, 3.114, 5.526], [2.375, 3.317, 4.351], [9.407, 13.482, 9.357], [9.088, 3.679, 11.285], [5.224, 5.249, 0.292], [4.145, 9.323, 12.204], [1.509, 11.583, 10.185], [6.747, 1.438, 3.037], [3.846, 1.704, 0.007], [13.018, 13.083, 0.028], [9.643, 1.138, 5.261], [0.966, 5.097, 11.212], [2.857, 1.242, 5.34], [4.675, 4.228, 7.261], [11.786, 8.872, 2.609], [3.653, 6.042, 3.36], [13.034, 8.494, 8.021], [2.034, 9.443, 9.417], [6.504, 9.313, 8.183], [9.814, 5.69, 14.269], [5.282, 9.273, 6.141], [12.876, 12.258, 7.213], [0.427, 9.234, 12.402], [14.069, 2.102, 9.767], [7.767, 4.488, 5.192], [1.581, 14.016, 2.246], [13.305, 9.272, 14.236], [2.823, 13.239, 9.149], [6.498, 7.079, 8.832], [2.194, 12.806, 13.336], [3.855, 12.511, 5.333], [12.712, 13.552, 3.655], [11.473, 6.352, 12.725], [7.232, 3.849, 9.843], [11.387, 9.117, 11.861], [1.501, 1.505, 7.27], [5.705, 0.493, 11.095], [7.481, 12.634, 5.014], [12.509, 5.236, 9.621], [4.306, 2.449, 8.731], [2.346, 7.328, 0.367], [2.524, 4.187, 12.724], [4.233, 6.983, 11.842], [13.836, 1.262, 6.18], [13.612, 4.523, 4.862], [9.866, 10.342, 6.991], [7.469, 9.248, 12.937], [11.495, 0.606, 11.995], [4.278, 6.699, 9.543], [12.477, 6.405, 1.943], [6.828, 3.782, 13.801], [7.407, 9.388, 1.838], [11.272, 4.062, 4.974], [0.631, 7.157, 4.54], [4.774, 0.225, 3.153], [5.798, 12.378, 13.823], [9.686, 11.77, 0.147]]}}, "structure_relaxed_by_dft": {"cubic_cell_side_angstrom": 14.556, "positions_angstrom": {"As": [[5.115, 12.762, 10.04], [3.923, 14.129, 0.926], [2.712, 1.918, 12.756], [8.053, 5.544, 12.956], [9.874, 9.387, 0.572], [6.677, 1.601, 9.396], [2.407, 9.899, 13.869], [11.859, 9.39, 6.07], [5.381, 4.731, 2.846], [8.063, 12.68, 1.011], [12.805, 3.593, 8.345], [0.241, 2.756, 3.421], [8.094, 10.714, 10.74], [9.796, 7.567, 3.635], [9.753, 12.52, 11.521], [0.753, 9.468, 3.156], [13.787, 4.042, 11.547], [8.636, 14.438, 3.643], [11.655, 0.465, 9.782], [14.334, 13.561, 6.047], [13.416, 6.986, 14.144], [11.166, 2.1, 3.653], [0.761, 9.239, 7.107], [4.053, 8.002, 1.883], [5.772, 13.819, 6.184], [1.036, 12.38, 0.376], [14.003, 14.361, 12.356], [10.638, 12.723, 6.559]], "Se": [[1.654, 7.348, 5.945], [8.402, 9.489, 4.045], [3.868, 10.599, 6.96], [9.396, 8.753, 10.471], [10.677, 2.466, 8.901], [6.832, 6.176, 4.196], [3.151, 9.76, 3.205], [9.445, 2.959, 2.161], [10.832, 7.229, 5.77], [11.311, 12.134, 4.276], [8.206, 0.188, 14.248], [10.007, 1.538, 0.323], [0.301, 10.649, 5.171], [0.324, 1.864, 13.31], [11.753, 11.44, 10.723], [0.77, 4.001, 1.454], [13.062, 4.057, 0.865], [6.607, 12.657, 8.138], [5.825, 2.999, 5.74], [2.421, 3.178, 4.32], [9.457, 13.953, 9.582], [9.11, 4.065, 11.357], [5.373, 5.29, 0.517], [3.902, 9.656, 11.682], [1.594, 11.822, 10.066], [6.766, 1.393, 3.037], [3.797, 1.917, 0.362], [13.399, 13.299, 14.417], [9.72, 1.198, 5.37], [1.374, 5.106, 11.214], [2.738, 1.163, 5.488], [4.472, 3.987, 7.425], [11.418, 9.054, 2.434], [3.382, 6.024, 3.117], [13.138, 8.62, 7.951], [2.285, 9.637, 9.729], [6.921, 8.802, 7.691], [9.915, 5.832, 14.473], [5.18, 8.829, 6.106], [12.894, 12.424, 7.532], [0.359, 9.672, 12.591], [14.157, 2.291, 9.884], [7.701, 4.386, 5.506], [1.889, 13.781, 2.182], [13.4, 9.409, 14.398], [3.024, 13.353, 8.95], [6.675, 6.731, 8.774], [2.413, 13.182, 13.202], [4.048, 12.28, 5.368], [12.997, 13.706, 3.982], [11.414, 6.481, 12.752], [6.912, 3.732, 10.464], [11.342, 9.373, 11.757], [1.428, 1.668, 7.393], [5.835, 0.206, 11.201], [7.586, 12.754, 4.966], [12.927, 5.533, 9.775], [4.376, 2.292, 9.066], [2.338, 7.671, 0.19], [2.731, 4.36, 12.988], [4.349, 7.312, 11.823], [13.856, 1.341, 6.404], [13.825, 4.405, 4.967], [9.941, 10.471, 7.084], [7.337, 10.027, 12.959], [11.729, 0.702, 12.224], [4.48, 6.642, 9.592], [12.523, 6.263, 1.682], [7.02, 3.823, 14.271], [7.745, 9.228, 1.812], [11.45, 4.227, 4.753], [0.275, 7.263, 4.055], [4.771, 0.185, 3.286], [6.346, 11.911, 13.901], [10.143, 11.797, 0.283]]}}, "run_times": ["melt and quench on a learned NEP in LAMMPS, and an anneal on PET-MAD-S 1.6, 6 runs (97 to 103 atoms): 1,077 to 1,174 s each on 4 vCPUs (AMD EPYC).", "r²SCAN+rVV10 relaxation in VASP, 6 runs (97 to 103 atoms): 555 to 2,045 s each on 16 vCPUs (AMD EPYC).", "r²SCAN response to a field in VASP, 2 runs (97 atoms): 2,065 to 2,192 s each on 16 vCPUs (AMD EPYC).", "r²SCAN+rVV10 force constants in VASP, 2 runs (97 atoms): 544 to 686 s each on 16 vCPUs (AMD EPYC).", "r²SCAN+rVV10 elastic constants in VASP, 6 runs (97 to 103 atoms): 584 to 1,837 s each on 16 vCPUs (AMD EPYC, Intel Xeon).", "HSE06 levels in VASP, 4 runs (97 to 103 atoms): 159 to 267 s each on 16 vCPUs (AMD EPYC).", "r²SCAN optical spectrum in VASP, 4 runs (97 to 103 atoms): 513 to 1,028 s each on 16 vCPUs (AMD EPYC).", "r²SCAN response to a field in VASP, with no result, 2 runs: 96 to 119 s each on 16 vCPUs (AMD EPYC)."]}